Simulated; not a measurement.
{"property": "binding of a point defect to a dislocation", "host": "InP", "host_structure": "zinc-blende", "dislocation": "Lomer edge dislocation", "burgers_vector": "1/2⟨110⟩, 4.18 Å long", "line": "⟨110⟩", "glide_plane": "{001}", "core": "P core", "form": "5/7 ring (rings as seen along the line)", "defect": "Sb in place of P", "series": ["Substitutes for P, and its vacancy, at the Lomer edge dislocation (P core) in InP, by defect", "Sb in place of P at the dislocations of InP, by dislocation"], "definition": "The defect's energy in the perfect crystal less that at its best place found at the core, each over the same cell without it, so that a positive value means attraction. The defect is defined by the atoms added and removed, and may take any shape. The main value has the Fermi level at the middle of each method's own gap, and on each side the charge that HSE06 makes stable there, among those found. The cores' own bands keep their filling.", "cell": "A periodic cell of 560 atoms, 16.7 Å long along the line, has two straight dislocations of opposite sign. Each lies 21 Å from the nearest other, and the cell was strained to cancel its mean stress, except along the line. The two cores are chemically unlike, and can carry opposite charges, which shifts each one's electrostatic potential. One dislocation takes the defect.", "method": "Plane-wave PAW DFT in our DFT code, at 0 K, with no vibrations or spin–orbit coupling. Every run has a cutoff of 330 eV (the middle of its fade, and below the program's default for many elements) and Gaussian smearing of 0.01 eV. r²SCAN relaxed the structures, at its own lattice. The values in HSE06 and a dielectric-dependent r²SCAN hybrid (10.3% exact exchange, which is 1/ε∞ in r²SCAN) are single points on those. Each supercell's energy follows our DFT code's search for lower electronic states, magnetic ones included. The reference is a perfect supercell of 576 atoms with the same length along the line. Forces are under 0.02 eV/Å, at the k-point (¼, ¼, ¼). Charged cells have Kumagai and Oba's correction, with r²SCAN's static permittivity (a mean of 12.7), and the two cells are aligned by the potential at the atoms farthest from the cores. A charge counts only where our own test finds its carriers bound to the defect, and not spread through the cell or along a core. A carrier that only a hybrid's own relaxation would trap is missed.", "search": "At the core the learned potential PET-MAD made 55 relaxations, from unlike sites and from random leaps. At each charge of the main search another learned potential relaxed 34 starts. DFT relaxed 16 structures: the lowest of those and some sites picked for their strain or bonding, and at other charges its own lowest and some with a bond opened. The perfect crystal was searched likewise, with 3 in DFT.", "known_errors": "This kind of calculation missed its small check against measurements. In Si, r²SCAN binds neutral O 44% and neutral B 90% more strongly than measured, and neutral Au 53% more weakly, though measurements average over sites. A weaker check of sites, mostly against images of nitride alloys, passed with 9 of 10: in eight cases in GaN, AlN and diamond (four from one experiment) r²SCAN puts the solute on the observed side of the core, as its size alone would, and in GaN it picks the dislocation that gathers more Al, but not the one that gathers more Mg. Binding energies in other hosts, and the charge levels, are unchecked. In 15 repeats, a cell with 1.8 times the atoms changed r²SCAN's binding by 0.025 eV (3%) on average, and by up to 0.08 eV (20%) for a charged dopant in GaAs. In 5, a longer line changed it by 0.016 eV (1%) on average. In 29 random cases, two searches from different seeds, one twice as wide and neither with exchanges of atoms, gave main values within 0.05 eV in 25. For a vacancy and an interstitial in SiC they differed by 0.6 and 0.7 eV (19 and 66%). In 6 cases the energy at some charge differed by over 0.1 eV, so the other charges and the levels are less sure. On 67 bindings in 14 semiconductors, r²SCAN in VASP differed by 0.024 eV (2%) on average, and at most by 0.18 eV (43%), for Cu in InP. That leaves out five in which VASP ended in another spin state, and those in which it gave no value. In 58 tests of r²SCAN, PBEsol and RPBE on small cells, these settings gave forces within 0.5% of those at 600 eV with the default cores.", "doubts": ["Some of these results are doubtful; see the notes after them."], "charge": {"at_the_core": 0, "in_the_perfect_crystal": 0}, "binding_energy_eV": {"r²SCAN": 0.46, "HSE06": 0.47, "dielectric-dependent r²SCAN hybrid": 0.48}, "agreement": "All find attraction. They span 0.02 eV, or 4% of their mean size.", "by_charge": {"+2": {"r²SCAN at the core": "changes the other dislocation's bonds, probably by passing carriers to it", "r²SCAN in the perfect crystal": "leaves holes in a band"}, "0": {"r²SCAN at the core": "4 In at 2.79–2.89 Å, 0.0 μB", "r²SCAN in the perfect crystal": "4 In at 2.75 Å, 0.0 μB", "binding_eV": {"r²SCAN": 0.46, "HSE06": 0.47}}, "−2": {"r²SCAN at the core": "leaves electrons in a band", "r²SCAN in the perfect crystal": "leaves electrons in a band"}}, "charge_levels": {"about": "Transitions between the charges that count, in eV above the perfect crystal's valence edge, so with no shallow, hydrogen-like ones. HSE06 has only the charges that r²SCAN makes stable, or nearly so, in or near its gap, at the core or in the crystal. The core's are given only within the window in which the clean core stays neutral, as judged by the clean array's bands and by opening a bond to trap two carriers.", "r²SCAN": {"crystal's_gap": 1.03, "in_the_perfect_crystal": "none found", "window": [0.37, 0.61], "at_the_core": "none found", "binding_eV_with_the_Fermi_level_at_the_window's_ends": [0.46, 0.46]}, "HSE06": {"crystal's_gap": 1.36, "in_the_perfect_crystal": "none found", "window": [0.44, 0.91], "at_the_core": "none found", "binding_eV_with_the_Fermi_level_at_the_window's_ends": [0.47, 0.47]}}, "by_place": {"about": "r²SCAN's binding at each unlike place that it relaxed, with the charge 0 there and in the perfect crystal. ", "columns": ["x from the core's middle (Å)", "y", "the clean site's volume (% over the crystal's)", "nearest atoms", "binding (eV)"], "rows": [[2.3, -3.2, 9.9, "4 In at 2.79–2.89 Å", 0.46], [4.9, -0.2, 3.1, "4 In at 2.76–2.89 Å", 0.34], [-9.1, -0.3, 1.4, "4 In at 2.74–2.85 Å", 0.17], [1.2, 0.2, -3.0, "1 P + 3 In at 2.52–2.79 Å", 0.13], [10.4, -9.3, -0.3, "4 In at 2.74–2.76 Å", -0.02, "between the dislocations"], [0.0, 3.5, -10.0, "4 In at 2.68–2.69 Å", -0.8]]}, "structures_in_r²SCAN": {"about": "Of the main states. Atoms are given in Å from the guest, with z along the line, and at the core y normal to {001}. The crystal's nearest neighbours are 2.56 Å apart. A Löwdin charge depends on its basis, and suits only a comparison of the two places.", "clean_core": {"period_ang": 4.18, "in_8.35_ang_of_line": {"rings_of_3_4_5_or_7_atoms": {"5": 4, "7": 4}, "atoms_without_their_four_usual_neighbours": {"P bonded to 3 In and 1 P": 4}}, "shortest_and_longest_bonds_ang": {"In–P": [2.47, 2.72], "P–P": [2.23, 2.23]}, "least_and_greatest_bond_angle_deg": [92, 129]}, "at_the_core": {"ang_from_the_core's_middle": 3.9, "side": "away from the extra half-plane (stretched)", "clean_site's_Voronoi_volume_percent_over_the_crystal's": 9.9, "clean_site's_neighbours": {"In": 4}, "electron's_potential_energy_at_the_clean_site_over_the_far_atoms'_eV": -0.5, "nearest_atoms": "4 In at 2.79–2.89 Å", "ang_off_its_site": 0.06, "host_atoms_that_moved_over_0.3_bonds": 0, "Lowdin_charge_e": -0.03, "moment_added_to_the_cell_muB": 0.0, "atoms": ["Sb 0.00 0.00 0.00", "In 0.50 1.59 -2.23", "In 0.51 1.59 2.23", "In 2.29 -1.63 0.00", "In -2.48 -1.48 0.00", "P 0.07 0.02 4.22", "P 0.07 0.02 -4.22", "P 2.03 -3.09 2.11", "P 2.03 -3.09 -2.11", "P -1.15 3.56 2.11", "P -1.15 3.56 -2.11", "P -2.31 -2.97 -2.11", "P -2.31 -2.97 2.11", "P 4.42 -0.08 0.00", "P 2.77 2.99 -2.12", "P 2.77 2.99 2.11"]}, "in_the_perfect_crystal": {"nearest_atoms": "4 In at 2.75 Å", "ang_off_its_site": 0.0, "host_atoms_that_moved_over_0.3_bonds": 0, "Lowdin_charge_e": -0.02, "moment_added_to_the_cell_muB": 0.0, "relaxation_volume_from_the_cell's_pressure_ang3": 16.2, "atoms": ["Sb 0.00 0.00 0.00", "In -1.30 0.92 2.24", "In -1.30 0.92 -2.24", "In 0.00 -2.75 0.00", "In 2.60 0.92 0.00", "P 0.00 0.00 4.23", "P 0.00 0.00 -4.23", "P 3.67 0.00 2.12", "P 3.67 0.00 -2.12", "P 1.22 -3.46 2.12", "P 1.22 -3.46 -2.12", "P 2.44 3.46 0.00", "P -2.45 -3.46 0.00", "P -1.23 3.46 2.12", "P -1.23 3.46 -2.12", "P -3.68 0.00 -2.12", "P -3.68 0.00 2.12"]}}, "notes_on_the_results": {"doubts": ["So whatever happens over about 5 Å from a core may owe more to the cell than to a lone dislocation."]}, "run_times": ["r²SCAN relaxation of the host alone in the dipole's cell, with a search for lower electronic states, in our DFT code (560 atoms): 52 s on one H200.", "a search of a defect's sites and shapes, with the learned potential PET-MAD, 2 runs (560 to 576 atoms): 169 to 259 s each on 16 vCPUs (AMD EPYC, AMD EPYC 9755).", "r²SCAN relaxation of the defect in the dipole's cell, with a search for lower electronic states, in our DFT code, 16 runs (560 atoms): 45 to 330 s each on one H100.", "relaxations with a learned potential, and not DFT, 6 runs (560 to 576 atoms): 2 to 7 s each on one shared H100.", "HSE06 single point of the defect in the dipole's cell, with a search for lower electronic states, in our DFT code (560 atoms): 126 s on one H100.", "HSE06 single point of the host alone in the dipole's cell, with a search for lower electronic states, in our DFT code (560 atoms): 99 s on one H200.", "r²SCAN relaxation of carriers that the clean core traps, in the dipole's cell, with a search for lower electronic states, in our DFT code, 2 runs (560 atoms): 76 to 107 s each on one H200.", "dielectric-dependent r²SCAN hybrid single point of the defect in the dipole's cell, with a search for lower electronic states, in our DFT code (560 atoms): 149 s on one H100.", "dielectric-dependent r²SCAN hybrid single point of the host alone in the dipole's cell, with a search for lower electronic states, in our DFT code (560 atoms): 132 s on one H200.", "r²SCAN relaxation of the host alone in the perfect supercell, with a search for lower electronic states, in our DFT code (576 atoms): 46 s on one H100.", "r²SCAN relaxation of the defect in the perfect supercell, with a search for lower electronic states, in our DFT code, 3 runs (576 atoms): 48 to 70 s each on one H100.", "HSE06 single point of the defect in the perfect supercell, with a search for lower electronic states, in our DFT code (576 atoms): 122 s on one H100.", "HSE06 single point of the host alone in the perfect supercell, with a search for lower electronic states, in our DFT code (576 atoms): 111 s on one H200.", "dielectric-dependent r²SCAN hybrid single point of the defect in the perfect supercell, with a search for lower electronic states, in our DFT code (576 atoms): 166 s on one H100.", "dielectric-dependent r²SCAN hybrid single point of the host alone in the perfect supercell, with a search for lower electronic states, in our DFT code (576 atoms): 148 s on one H200."]}